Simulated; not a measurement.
{"formula": "BaY2Si2O7F2", "space_group": "P-1", "property": "surface energy and band edges", "of": {"face": "(0 0 1)", "termination": "Y, with F at 0.12 Å beneath it as cut"}, "method": {"name": "r²SCAN on a slab, with HSE06 for the band edges that are marked so", "program": "dft", "known_error": "In our tests on ten faces, ionisation energies were on average 0.4 eV off in HSE06 and 0.8 in r²SCAN, and up to 1.1 and 1.7 too low (MgO), and seven faces' affinities 0.3 and 0.4 eV off on average, and up to 0.9 and 1.2; the surface energy is untested."}, "notes": ["The band edges are the crystal's own, and leave out the face's states in the gap.", "The cut breaks 12.2 Y–F (2.19 to 2.26 Å) and 6.1 Y–O (2.29 Å) bonds per nm², for the two new faces together.", "The slab is bare and stoichiometric. A learned potential (PET-OMat) chose its cut and starting positions, from which r²SCAN relaxed it, with its middle held. A reconstruction may have been missed.", "The remaining notes are on the crystal's structure and ground state.", "The gap in r²SCAN is typically 20 to 30% too narrow, by our tests."], "caution": "Some of these results are doubtful; see the notes after them.", "values": {"surface_energy_J_per_m2": 1.36, "ionisation_energy_eV": 6.21, "electron_affinity_eV": 0.35, "ionisation_energy_hse06_eV": 7.0, "electron_affinity_hse06_eV": 0.07, "gap_at_face_eV": 5.04, "empty_surface_states_below_conduction_bottom_eV": 0.82, "tensile_surface_stress_averaged_over_directions_N_per_m": 0.0, "outer_atoms_move_out_from_slab_middle_A": {"Y": -0.22}}, "structure": {"cell": {"a": 5.168, "b": 6.842, "c": 11.744, "alpha": 92.96, "beta": 102.14, "gamma": 111.48}, "sites": [["Ba", "2i", 0.094, 0.3803, 0.2497], ["Y", "2i", 0.1729, 0.2017, 0.624], ["Y", "2i", 0.3166, 0.1948, 0.9559], ["Si", "2i", 0.2722, 0.9321, 0.218], ["Si", "2i", 0.372, 0.7516, 0.5656], ["O", "2i", 0.0215, 0.2737, 0.7909], ["O", "2i", 0.1272, 0.8534, 0.5558], ["O", "2i", 0.1722, 0.0587, 0.1168], ["O", "2i", 0.2942, 0.554, 0.6399], ["O", "2i", 0.3171, 0.0689, 0.3476], ["O", "2i", 0.4253, 0.7027, 0.4395], ["O", "2i", 0.448, 0.1183, 0.7846], ["F", "2i", 0.2862, 0.8261, 0.9457], ["F", "2i", 0.346, 0.4817, 0.0705]], "relaxed_in": "r²SCAN", "starting_structure": "a measured one from the Crystallography Open Database", "slab": {"atoms": 56, "thickness_A": 22.7, "surface_cell": {"a": 5.17, "b": 6.84, "gamma": 111.5}}}, "ground_state": {"method": "r²SCAN", "program": "dft", "energy_above_hull_meV_per_atom": 0, "magnetic_order": "none"}, "notes_on_the_results": {"notes": ["The lowest of the face's empty states lies only 1.17 eV under the vacuum level, and so may reach well outside the face.", "The surface stress isn't converged with thickness: a thinner slab gives -0.2 N/m."]}, "run_times": {"this_property": ["The learned potential PET-OMat, first guess at the structure, which DFT may not use (28 atoms): 11 s on 4 vCPUs (AMD EPYC).", "The learned potential PET-OMat, screening and relaxations of candidate slabs, 3 runs (at most 128 atoms): from 3.1 min (1 face) to 25 min (18 faces) on 16 vCPUs, summing to 32 min.", "r²SCAN relaxation in a fixed cell, 6 runs (cell with vacuum): from 19 s (28 atoms, 12 k-points, 8 steps) to 2.1 min (168 atoms, 3 k-points, 6 steps) on 16 vCPUs (AMD EPYC), summing to 5.9 min.", "r²SCAN single point, 11 runs: from 10 s (28 atoms, 32 k-points) to 88 s (168 atoms, 6 k-points, cell with vacuum) on 16 vCPUs (AMD EPYC), summing to 5.2 min.", "r²SCAN single point (28 atoms, 6 k-points, cell with vacuum): 18 s on 4 vCPUs (AMD EPYC).", "r²SCAN single point with band energies, 3 runs (cell with vacuum): from 44 s (56 atoms, 12 k-points, bands at 29 k-points) to 3.9 min (168 atoms, 6 k-points, bands at 17 k-points) on 16 vCPUs (AMD EPYC), summing to 5.8 min.", "r²SCAN single point with band energies, 2 runs (28 atoms, bands at 1 k-point): 18 s (18 k-points) and 21 s (24 k-points) on 4 vCPUs (AMD EPYC).", "HSE06 single point with band energies (28 atoms, 18 k-points, bands at 1 k-point): 25 s on 16 vCPUs (AMD EPYC).", "HSE06 single point, 2 runs (6 k-points, cell with vacuum): 4.0 min (28 atoms) and 29 min (56 atoms) on 16 vCPUs (AMD EPYC).", "HSE06 single point (112 atoms, 2 k-points, cell with vacuum): 58 min on 32 vCPUs (AMD EPYC).", "Together these used 53 vCPU-hours.", "These runs were for 3 cuts of its faces together."]}}